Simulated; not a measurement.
{"formula": "LiInI4", "space_group": "P2_1/c", "property": "band gap", "method": {"name": "HSE06, without phonons or spin–orbit coupling, but for the values that name the coupling", "program": "dft", "known_error": "In our tests on 31 oxides and halides of Zn, Cd, Ga, In, Ge, Sn or Sb, HSE06's gap was nearly always narrower than the measured one, by 0.55 eV on average."}, "notes": ["The change that spin–orbit coupling makes to the gap is from HSE06 made self-consistent with it.", "HSE06's band edges weren't searched for again with the coupling, so its gap with that may really be narrower."], "caution": "The crystal's structure or ground state is in some doubt; see the notes after the results.", "values": {"band_gap_eV": 3.19, "gap_type": "direct", "valence_top_at": "Γ", "conduction_bottom_at": "Γ", "least_direct_gap_eV": 3.19, "band_gap_with_spin_orbit_eV": 2.87, "least_direct_gap_with_spin_orbit_eV": 2.87}, "structure": {"cell": {"a": 8.254, "b": 7.372, "c": 14.922, "beta": 92.67}, "sites": [["Li", "4e", 0.141, 0.0133, 0.3759], ["In", "4e", 0.3055, 0.1728, 0.6003], ["I", "4e", 0.0557, 0.1708, 0.1898], ["I", "4e", 0.1797, 0.6675, 0.0612], ["I", "4e", 0.3191, 0.169, 0.9359], ["I", "4e", 0.4134, 0.68, 0.7985]], "relaxed_in": "r²SCAN+rVV10", "starting_structure": "a measured one from the Crystallography Open Database"}, "ground_state": {"method": "r²SCAN+rVV10", "program": "dft", "energy_above_hull_meV_per_atom": 0, "band_gap_eV": 2.64, "band_gap_with_spin_orbit_eV": 2.36, "magnetic_order": "none"}, "notes_on_the_results": {"notes": ["The remaining notes are on the crystal's structure and ground state.", "Its volume ends 6% smaller than in the measured structure from which it began, which is beyond the usual error.", "The ground state's band edges weren't searched for again with spin–orbit coupling, so its gap with that may be too wide."]}, "run_times": {"this_property": ["HSE06 single point with band energies (24 atoms, 12 k-points, bands at 8 k-points): 64 s on 32 vCPUs (AMD EPYC).", "HSE06 single point (24 atoms, 4 k-points): 24 s on 16 vCPUs (Intel Xeon).", "HSE06+SOC single point (24 atoms, 4 k-points): 90 s on 32 vCPUs (AMD EPYC).", "Together these used 89 vCPU-minutes."]}}